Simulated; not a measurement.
{"formula": "Nb2Au2Al", "space_group": "Cmmm", "property": "Bader charges", "method": {"name": "r²SCAN, with Bader's analysis of the density", "program": "our DFT code", "known_error": "In our tests on over 100 crystals, our DFT code's and VASP's mean charges of an element differed by 0.01 e in the median, and by about 0.3 e at most, in perchlorates, where our DFT code's match a calculation with all the electrons."}, "notes": ["A Bader charge is not an oxidation state: in a salt it's usually smaller, and in an alloy it also counts how the atoms share the space.", "Our own script averages the atoms' charges, and gives any maximum of the density on a bond between two like atoms of a non-metal or metalloid to those atoms.", "Electrons between the atoms, as in an electride, count as an atom's unless the density has a maximum there.", "The values leave out spin–orbit coupling."], "values": {"mean_charges_e": {"Nb": 0.69, "Au": -1.16, "Al": 0.94}, "mean_basin_volumes_Å3": {"Nb": 16.3, "Au": 21.0, "Al": 11.0}}, "structure": {"cell": {"a": 4.509, "b": 13.195, "c": 2.875}, "sites": [["Nb", "4i", 0, 0.1035, 0], ["Au", "4j", 0, 0.3079, 0.5], ["Al", "2c", 0.5, 0, 0.5]], "relaxed_in": "r²SCAN", "starting_structure": "a calculated one from the Alexandria database"}, "ground_state": {"method": "r²SCAN", "program": "our DFT code", "energy_above_hull_meV_per_atom": 39, "magnetic_order": "none"}, "run_times": {"this_property": ["Our DFT code, r²SCAN single point with Bader charges (5 atoms, 1,080 k-points): 21 s on 4 vCPUs (AMD EPYC)."]}}